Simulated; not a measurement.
{"formula": "K3SbS4", "space_group": "I-43m", "property": "second-order optical susceptibility", "method": {"name": "r²SCAN perturbation theory to third order, for the electrons at low frequency with the ions held, on the structure from r²SCAN+rVV10", "program": "The DFT code, with our own scripts for the figures over directions", "known_error": "In our tests on 17 crystals with gaps over 1.5 eV in r²SCAN, a main entry was typically 15% from the one measured with infrared light and at worst 3 times it, in NaNO₂, and small entries were far rougher."}, "notes": ["The response has local fields but no excitons, and keeps r²SCAN's own gap, which is about 2.7 eV on its k-mesh, though a mesh can miss the band edges.", "d is half of χ⁽²⁾, in Voigt's notation with x, y and z along a, b and c. Symmetry, and Kleinman's at low frequency, gives the entries that aren't listed, and all change sign in the inverted crystal.", "A powder's d is Kurtz and Perry's root mean square over orientations, which ignores phase matching. The largest d is a size, without its sign.", "A direction in square brackets is a lattice vector's.", "The values leave out spin–orbit coupling.", "The remaining notes are on the crystal's structure and ground state.", "A real form can lie above another if it is made at high pressure or temperature. DFT can also misrank two forms, as r²SCAN puts rutile above anatase, and hcp Co above bcc.", "The gap in r²SCAN+rVV10 is typically 20 to 30% too narrow, by our tests."], "values": {"powder_d_pm_per_V": 10.5, "largest_d_with_pump_and_harmonic_polarised_alike_pm_per_V": 14.4, "light_polarised_for_that_d": "along [111]", "d_pm_per_V": {"d14": 12.4}, "refractive_index": 1.949, "miller_ratio_pm_per_V": 0.48}, "structure": {"cell": {"a": 7.654}, "sites": [["K", "6b", 0, 0.5, 0.5], ["Sb", "2a", 0, 0, 0], ["S", "8c", 0.1779, 0.1779, 0.1779]], "relaxed_in": "r²SCAN+rVV10", "starting_structure": "a calculated one from the Materials Project"}, "ground_state": {"method": "r²SCAN+rVV10", "program": "dft", "energy_above_hull_meV_per_atom": 6, "magnetic_order": "none"}, "notes_on_the_results": {"notes": ["Miller's ratio is the powder's d over the cube of the mean linear susceptibility. The run bounds its own numerical error at 0.01 pm/V in an entry of d.", "The remaining notes are on the crystal's structure and ground state.", "The crystal lies 6 meV per atom above another structure of this formula, a measured one (COD 8103946) in space group Cmc2_1."]}, "run_times": {"this_property": ["r²SCAN DFPT Raman tensors and χ⁽²⁾ with their ground state (8 atoms, 4×4×4 k-mesh, further k-points of its own for the field's response): 18 s on 16 vCPUs (AMD EPYC)."]}}